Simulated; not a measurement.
{"property": "how strain changes a point defect's energies", "host": "fcc Pt", "formula": "Pt", "defect": "Hf on a site of Pt", "symbol": "Hf_Pt", "method": "Plane-wave PAW DFT, in a supercell of 108 sites with 6×6×6 k-points, Methfessel–Paxton smearing of 0.2 eV and the defect's own symmetry, at 0 K and without vibrations, dispersion or spin–orbit coupling. It started on that site and was rattled and relaxed, and no other site was searched. PBEsol relaxed the atoms to 0.005 eV/Å without strain, and to 0.01 at each strain of the series. r²SCAN and RPBE each moved the atoms again, without strain. Each method has its own lattice and elastic constants, and its cutoff's middle is 390 eV in PBEsol, 570 eV in r²SCAN and 390 eV in RPBE. Each relaxed cell was searched for lower electronic states of that symmetry. A strained one starts from the unstrained structure and magnetic order, so another form may come lower under strain. Dipoles come from the stress less the perfect supercell's, averaged over the defect's own symmetry.", "known_error": "On about 4×4×4 k-points the main method (PBEsol, or RPBE in Fe, Co and Ni) missed 63 measured volumes of solutes and vacancies in elemental metals by just over 25% of their mean size on average, with every clear sign right, which narrowly fails a mark that was set beforehand. It was worst in iron and for both vacancies that were checked, whose contractions came out about twice the measured ones. No compound was checked. The series' departures from straight lines depend on the k-mesh, and are unsure.", "definitions": "Strain and stress are positive in tension. The conventional cell's a lies along x and its b in the plane of x and y, and tensors are listed as xx, yy, zz, yz, xz and xy. The elastic dipole is minus the formation energy's slope in the strain, with the atoms' chemical potentials fixed. The relaxation volume is that energy's slope in the pressure, where 1 Å³ is 6.24 meV/GPa. It's the crystal's change of volume at a fixed number of sites. An atom's listed neighbours are only its nearest, and may leave out bonds that are over about a tenth longer. Under biaxial strain the crystal is a film on the named plane with a free face, and under uniaxial stress a bar along the named direction with free sides, both by linear elasticity.", "notes": ["r²SCAN has no value for the defect, since the perfect supercell fell into another electronic state."], "host_crystal": {"space_group": "Fm-3m", "a_b_c_Å": {"PBEsol": [3.918, 3.918, 3.918], "r²SCAN": [3.94, 3.94, 3.94], "RPBE": [3.992, 3.992, 3.992]}, "volume_per_atom_Å3": {"PBEsol": 15.03, "r²SCAN": 15.29, "RPBE": 15.91}, "bulk_modulus_GPa": {"PBEsol": 288, "r²SCAN": 272, "RPBE": 231}, "elastic_constants_in_PBEsol_GPa": {"C11": 359, "C12": 253, "C44": 76}}, "structure_in_PBEsol": {"point_group_within_0.04_Å": "m-3m", "in_words": "One Hf has 12 Pt at 2.76 Å, and lies on a site of Pt, which in the perfect crystal has 12 neighbours at a mean 2.77 Å.", "nearest_atoms_Å": ["Hf 0.00 0.00 0.00", "Pt 1.95 1.95 0.00", "Pt 1.95 0.00 1.95", "Pt 1.95 0.00 -1.95", "Pt -1.95 1.95 0.00", "Pt -1.95 -1.95 0.00", "Pt 0.00 -1.95 -1.95", "Pt -1.95 0.00 1.95", "Pt 0.00 1.95 1.95", "Pt 0.00 -1.95 1.95", "Pt 1.95 -1.95 0.00", "Pt -1.95 0.00 -1.95", "Pt 0.00 1.95 -1.95"]}, "Bader_charges_and_volumes_in_PBEsol": "Hf +1.84 e and 11.0 Å³", "elastic_dipole_eV": {"PBEsol": [6.3, 6.3, 6.3, 0.0, 0.0, 0.0], "RPBE": [5.5, 5.5, 5.5, 0.0, 0.0, 0.0]}, "relaxation_volume_Å3": {"PBEsol": 3.5, "RPBE": 3.9}, "slopes_of_the_formation_energy": {"meV_per_%_of_biaxial_strain": {"(1 1 1)": {"PBEsol": -49, "RPBE": -41}}, "meV_per_%_of_strain_under_uniaxial_stress": {"[1 0 0]": {"PBEsol": -11, "RPBE": -9}}}, "agreement_of_the_methods": "Each of the defect's volumes and slopes has 2 methods. Of the 3 that aren't close to zero, they agree on every sign, and their range is a median 14% of the largest size.", "series_in_PBEsol": {"hydrostatic_pressure": {"volume_change_%": [-1.5, 0.0, 1.5], "pressure_GPa": [4.5, 0.0, -4.13], "defect": {"change_in_formation_energy_meV": [95, 0, -93], "mean_distance_from_Hf_to_its_12_nearest_Pt_Å": [2.749, 2.763, 2.776]}}, "biaxial_strain_on_(1 1 1)": {"strain_%": [-2.0, -1.0, 0.0, 1.0, 2.0], "stress_GPa": [-8.05, -3.65, 0.0, 3.17, 6.1], "volume_change_per_unit_strain": 0.78, "defect": {"change_in_formation_energy_meV": [156, 64, 0, -33, -38], "mean_distance_from_Hf_to_its_12_nearest_Pt_Å": [2.748, 2.756, 2.763, 2.77, 2.777]}}, "uniaxial_stress_along_[1 0 0]": {"strain_%": [-1.0, 0.0, 1.0], "stress_GPa": [-1.44, 0.0, 1.56], "volume_change_per_unit_strain": 0.17, "defect": {"change_in_formation_energy_meV": [12, 0, -10], "mean_distance_from_Hf_to_its_12_nearest_Pt_Å": [2.761, 2.763, 2.764]}}}, "run_times": ["PBEsol relaxation, in the DFT code (108 atoms): 30 s on 32 vCPUs (AMD EPYC).", "PBEsol relaxation and search for lower states of the perfect supercell, in the DFT code (108 atoms): 134 s on 32 vCPUs (AMD EPYC).", "PBEsol relaxation and search for lower states, in the DFT code (108 atoms): 215 s on 32 vCPUs (AMD EPYC).", "PBEsol relaxations and searches for lower states under strain of the perfect supercell, in the DFT code, 3 runs (108 atoms): 250 to 913 s each on 32 vCPUs (AMD EPYC).", "PBEsol relaxations and searches for lower states under strain, in the DFT code, 3 runs (108 atoms): 826 to 1,613 s each on 32 vCPUs (AMD EPYC, Intel Xeon).", "r²SCAN relaxation and search for lower states of the perfect supercell, in the DFT code (108 atoms): 487 s on 32 vCPUs (Intel Xeon).", "r²SCAN relaxation and search for lower states, in the DFT code (108 atoms): 928 s on 32 vCPUs (AMD EPYC).", "RPBE relaxation and search for lower states of the perfect supercell, in the DFT code (108 atoms): 155 s on 32 vCPUs (AMD EPYC).", "RPBE relaxation and search for lower states, in the DFT code (108 atoms): 786 s on 32 vCPUs (AMD EPYC)."]}